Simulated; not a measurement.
{"formula": "HfTi2Rh", "space_group": "Immm", "property": "relaxed structure and formation energy", "method": {"name": "r²SCAN", "program": "dft", "known_error": "On alloys and other crystals with few anions or none in our tests, it missed measured formation enthalpies by 0.05 eV per atom and volumes by 1.5% on average. Its competing phases and elements may have used any of our builds. Put on one zero, their energies agreed within 0.13 meV per atom in nine of ten, but about one magnetic run in fifty ended in another state."}, "notes": ["A learned potential took the relaxation's first steps, and DFT finished it. No distortion of lower symmetry was looked for, except any that an order of spins or orbitals brings, so the crystal may be unstable against one.", "The values with spin–orbit coupling rest on a further run, with no atom moved and the spins started along c. All the others leave it out.", "The hull is built from a list of measured and predicted phases of these elements, in the same method. Most of those were relaxed by a learned potential and then loosely by DFT, which in a few left the potential's cell as it was.", "In our tests the cohesive energies of 22 transition metals missed by 0.4 eV per atom on average, and a compound carries its elements' errors in proportion.", "The states at the Fermi level are averaged over about 0.1 eV.", "The formation energy is relative to hcp Hf, ω-Ti (lower in r²SCAN than its usual form) and fcc Rh.", "Our list of phases has no other structure of this formula, so none was compared.", "r²SCAN can give a metal moments that are too large, or that the real one lacks, and can choose the wrong order."], "caution": "Some of these results are doubtful; see the notes after them.", "values": {"formation_energy_eV_per_atom": -0.481, "energy_above_hull_meV_per_atom": 24, "cohesive_energy_eV_per_atom": 5.77, "band_gap_eV": 0.0, "states_at_fermi_level_per_eV_per_atom": 0.77, "unenhanced_sommerfeld_coefficient_mJ_per_K2_per_mol_of_atoms": 1.81, "density_g_per_cm3": 9.18, "volume_Å3_per_atom": 17.06, "magnetic_order": "antiferromagnetic", "kind_of_order_is_decided_in_this_method": false, "net_moment_μB_per_formula_unit": 0.0, "formation_energy_with_spin_orbit_eV_per_atom": -0.486, "band_gap_with_spin_orbit_eV": 0.0, "states_at_fermi_level_with_spin_orbit_per_eV_per_atom": 0.76, "dimensions_of_bonding": 3, "is_polar": false, "nearest_neighbours_Å": {"Hf–Rh": 2.74, "Ti–Rh": 2.76}, "neighbours": {"Hf": "4 Rh at 2.74 Å, 8 Ti (4 at 3.01 and 4 at 3.13 Å) and 2 Hf at 3.25 Å", "Ti": "2 Rh at 2.76 Å, 6 Ti (4 at 2.76 and 2 at 3.25 Å) and 4 Hf (2 at 3.01 and 2 at 3.13 Å)", "Rh": "4 Hf at 2.74 Å and 4 Ti at 2.76 Å"}, "shortest_distances_of_other_pairs_Å": {"Rh–Rh": 3.25}, "lowest_mixture_of_other_formulas": [{"formula": "Hf2Ti3Rh", "space_group": "R-3m", "share_of_atoms": 0.545, "formation_energy_eV_per_atom": -0.351, "structure_is_by_analogy": true}, {"formula": "Ti2Rh", "space_group": "I4/mmm", "share_of_atoms": 0.273, "formation_energy_eV_per_atom": -0.667, "structure_is_from": "the Materials Project"}, {"formula": "Hf3Ti2Rh3", "space_group": "P6_3/mcm", "share_of_atoms": 0.182, "formation_energy_eV_per_atom": -0.724, "structure_is_by_analogy": true}], "energy_above_that_mixture_meV_per_atom": 24}, "structure": {"cell": {"a": 3.252, "b": 4.415, "c": 9.505}, "sites": [["Hf", "2a", 0, 0, 0], ["Ti", "4j", 0.5, 0, 0.266], ["Rh", "2c", 0.5, 0.5, 0]], "relaxed_in": "r²SCAN", "before_relaxation": {"source": "a calculated one from the Alexandria database", "space_group": "Immm", "cell": {"a": 3.206, "b": 4.506, "c": 9.475}, "sites": [["Hf", "2a", 0, 0, 0], ["Ti", "4j", 0.5, 0, 0.265], ["Rh", "2c", 0.5, 0.5, 0]]}}, "notes_on_the_results": {"notes": ["The magnetic order is undecided, since the lowest states are too close to rank with confidence."]}, "run_times": {"relaxation_and_ground_state": ["The learned potential PET-MAD, first guess at the structure, which DFT may not use (4 atoms): 14 s on 4 vCPUs (AMD EPYC).", "r²SCAN single point, 7 runs: from 8 s (4 atoms, 128 k-points, spin-polarised) to 25 s (8 atoms, 240 k-points, spin-polarised, light settings) on 4 vCPUs (AMD EPYC), summing to 1.8 min.", "r²SCAN single point, 6 runs (spin-polarised): from 10 s (8 atoms, 288 k-points, light settings) to 2.6 min (8 atoms, 1,600 k-points) on 16 vCPUs (AMD EPYC), summing to 4.2 min.", "r²SCAN relaxation, 5 runs (spin-polarised): from 19 s (4 atoms, 540 k-points, 8 steps) to 67 s (8 atoms, 1,600 k-points, 6 steps) on 16 vCPUs (AMD EPYC), summing to 3.1 min.", "r²SCAN single point, 2 runs (spin-polarised, light settings): 50 s (8 atoms, 240 k-points) and 65 s (4 atoms, 480 k-points) on 4 vCPUs (AMD EPYC).", "r²SCAN single point (8 atoms, 288 k-points, spin-polarised, light settings): 54 s on 16 vCPUs (AMD EPYC).", "r²SCAN single point with band energies (8 atoms, 1,600 k-points, bands at 294 k-points, spin-polarised): 52 s on 16 vCPUs (AMD EPYC).", "r²SCAN single point with density of states (8 atoms, 189 k-points, 1,512-point k-mesh for the density of states, spin-polarised): 16 s on 16 vCPUs (AMD EPYC).", "r²SCAN+SOC single point with density of states (8 atoms, 189 k-points, 1,512-point k-mesh for the density of states): 61 s on 16 vCPUs (AMD EPYC).", "Together these used 3.0 vCPU-hours."]}}